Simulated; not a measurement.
{"material": "amorphous Hf₅₇W₃₈La₅ oxide", "family": "optical oxide films and glasses", "design": {"base": "Hf", "second": "W", "second_percent": 38, "third": "La", "third_percent": 5, "fourth": null, "fourth_percent": 0}, "nominal_atomic_percent": {"Hf": 16.99, "La": 1.49, "O": 70.19, "W": 11.33}, "method": "One cell of this glass, which learned potentials quenched from the melt and DFT then relaxed. One cell's values scatter about the glass's. Springs kept the hot anions from pairing. So fast a quench leaves more disorder than a real glass has, and the composition may really crystallise or unmix. VASP then calculated the cells in r²SCAN+rVV10 at one k-point, without spin. A cell counts as relaxed if no force is over 0.15 eV/Å. A learned potential proposes how the ions follow a strain or a field, and directions in which it slides are pinned. That can leave one cell's modulus a fifth too high. The moduli are Voigt's averages, an upper bound. Neighbours are counted within 1.32 times the cation's usual distance to its three nearest anions, and their means are over the cations. The mean bond length averages each kind of bond's median. The formation energy is from the elements' crystals and molecules, whose runs had their own cutoff and k-meshes, with no correction. The electrons' responses are plain r²SCAN's. The spectrum is of independent electrons on a finer mesh, with the empty bands raised by HSE06's shift. Tauc's line is fitted where α is 30,000 to 200,000 per cm, and no gap is given where it ends well below the cells' lowest transitions. The index is at 633 nm, from ε∞ in a finite field, with that spectrum's dispersion.", "check_against_measurements": {"summary": "Against measurements on dense films and bulk glasses of oxides and oxynitrides, this method's mean error, and its root-mean-square error in a change, were: density 1% low and 5% (45 cases); Young's modulus 18% low and 21% (29 cases); index 1% high and 3% (34 cases); dielectric constant κ 3% low and 37% (76 cases); Tauc gap 13% low and 23% (31 cases, and 1 with no value). Over amorphous materials of all sorts, they were 1% high and 2% for 50 bond lengths, and 1% high and 13% for 53 coordination numbers. No formation energy or thermal conductivity was compared.", "properties": {"density": {"bar": "met", "least_change_taken_as_resolved": "12%"}, "Young's modulus": {"bar": "missed, with an error in a change of 21% (23% among films), against a bar of 11% and 64% for predicting no change", "least_change_taken_as_resolved": "26%"}, "refractive index": {"bar": "missed, with an error in a change of 4.1% among films, against a bar of 3.5% and 19% for predicting no change", "least_change_taken_as_resolved": "7%"}, "dielectric constant κ": {"bar": "missed, with an error in a change of 37% (45% among films), against a bar of 15% and 90% for predicting no change", "least_change_taken_as_resolved": "57%"}, "Tauc gap": {"bar": "missed, with an error in a change of 23%, against a bar of 9% and 39% for predicting no change", "least_change_taken_as_resolved": "26%"}, "mean bond length": {"bar": "missed, with an error in a change of 2.7% among films, against a bar of 2% and 22% for predicting no change", "least_change_taken_as_resolved": "4%"}, "mean coordination number": {"bar": "missed, with an error in a change of 13% (15% among films), against a bar of 10% and 69% for predicting no change", "least_change_taken_as_resolved": "17%"}}}, "atoms_in_the_cell": {"Hf": 17, "La": 2, "O": 70, "W": 11}, "density_g_per_cm3": 7.102, "youngs_modulus_gpa": 84.822, "mean_coordination": 5.9, "mean_bond_length_angstrom": 2.047, "formation_energy_ev_per_atom": -3.068, "bulk_modulus_gpa": 66.651, "shear_modulus_gpa": 32.931, "failures": [], "structure_from_the_learned_potential": {"cubic_cell_side_angstrom": 11.508, "positions_angstrom": {"Hf": [[5.291, 0.182, 4.311], [6.976, 9.763, 2.346], [3.534, 2.813, 3.32], [6.152, 2.994, 1.499], [9.568, 8.381, 1.575], [7.462, 11.251, 11.004], [10.067, 7.473, 6.592], [1.399, 0.732, 4.471], [3.885, 9.079, 2.668], [7.4, 1.47, 7.181], [8.19, 6.094, 3.432], [0.595, 9.255, 4.028], [1.578, 8.9, 9.079], [3.157, 8.99, 5.877], [5.314, 6.173, 1.525], [0.952, 10.368, 0.84], [5.834, 2.5, 9.773]], "La": [[8.26, 4.786, 7.164], [10.806, 4.435, 1.206]], "O": [[10.932, 10.958, 4.663], [7.593, 0.168, 1.56], [7.108, 5.012, 1.653], [8.347, 2.624, 5.685], [5.562, 8.257, 1.962], [5.977, 0.785, 6.062], [4.574, 9.853, 7.334], [9.042, 1.083, 11.317], [9.784, 4.202, 3.657], [10.673, 0.839, 8.989], [3.955, 7.023, 5.568], [1.576, 2.507, 3.561], [1.763, 0.476, 11.394], [8.996, 10.357, 9.816], [4.67, 0.764, 8.947], [1.642, 2.082, 9.185], [4.544, 9.769, 4.571], [2.403, 8.458, 3.987], [5.126, 10.719, 2.351], [6.537, 6.795, 11.45], [6.397, 3.042, 7.929], [9.166, 2.641, 8.04], [5.948, 6.332, 3.68], [3.304, 9.831, 9.92], [10.244, 5.761, 7.398], [11.229, 8.634, 8.201], [9.053, 9.108, 5.536], [8.789, 0.125, 6.362], [3.93, 4.218, 4.805], [7.99, 8.032, 2.898], [3.413, 1.025, 4.482], [1.821, 7.452, 10.468], [7.907, 3.29, 10.271], [6.105, 10.061, 9.911], [8.691, 6.419, 5.312], [5.998, 5.431, 6.436], [8.089, 2.601, 2.085], [0.17, 9.629, 10.519], [10.57, 3.288, 10.433], [3.833, 6.047, 11.504], [2.523, 8.967, 1.027], [9.824, 7.86, 11.085], [5.868, 4.122, 11.15], [3.492, 6.993, 2.258], [5.482, 1.929, 3.157], [7.927, 9.463, 0.581], [6.16, 1.469, 11.505], [9.138, 1.102, 3.73], [7.421, 0.945, 9.206], [7.171, 4.159, 4.053], [11.482, 8.822, 2.09], [2.386, 8.179, 7.498], [1.369, 3.441, 0.186], [9.217, 10.264, 2.839], [4.622, 4.247, 2.155], [3.832, 2.784, 10.281], [9.123, 5.345, 11.326], [10.586, 2.03, 1.778], [7.376, 5.682, 9.164], [10.558, 11.023, 0.991], [1.427, 10.999, 2.785], [9.769, 6.457, 2.194], [8.882, 8.044, 8.398], [3.403, 2.054, 1.352], [7.21, 10.739, 4.221], [0.78, 1.426, 6.433], [1.572, 10.902, 8.289], [1.134, 5.976, 1.201], [11.43, 7.904, 5.236], [1.799, 10.409, 5.462]], "W": [[7.408, 5.322, 10.881], [8.522, 2.991, 3.908], [9.354, 2.247, 9.801], [2.443, 6.985, 0.619], [9.919, 8.872, 9.604], [9.43, 0.673, 1.801], [4.963, 5.676, 5.076], [4.654, 10.507, 8.982], [9.058, 10.715, 4.856], [0.763, 0.957, 8.175], [2.494, 2.177, 11.317]]}}, "structure_relaxed_by_dft": {"cubic_cell_side_angstrom": 11.47, "positions_angstrom": {"Hf": [[5.26, 0.174, 4.312], [6.932, 9.712, 2.359], [3.538, 2.805, 3.336], [6.103, 2.972, 1.492], [9.532, 8.346, 1.549], [7.403, 11.215, 10.983], [10.048, 7.458, 6.567], [1.389, 0.73, 4.458], [3.844, 9.065, 2.639], [7.377, 1.464, 7.159], [8.165, 6.073, 3.42], [0.581, 9.229, 4.0], [1.573, 8.868, 9.022], [3.145, 8.937, 5.843], [5.292, 6.161, 1.518], [0.951, 10.331, 0.821], [5.809, 2.518, 9.726]], "La": [[8.251, 4.78, 7.151], [10.794, 4.395, 1.232]], "O": [[10.9, 10.953, 4.631], [7.535, 0.173, 1.588], [7.088, 4.999, 1.649], [8.286, 2.621, 5.676], [5.534, 8.236, 1.957], [5.948, 0.746, 6.072], [4.56, 9.814, 7.273], [8.995, 1.071, 11.311], [9.73, 4.174, 3.648], [10.639, 0.826, 8.957], [3.911, 6.98, 5.509], [1.583, 2.499, 3.526], [1.806, 0.469, 11.377], [8.961, 10.352, 9.805], [4.671, 0.769, 8.912], [1.654, 2.082, 9.188], [4.534, 9.722, 4.545], [2.381, 8.43, 3.948], [5.091, 10.698, 2.34], [6.548, 6.809, 11.444], [6.374, 3.044, 7.887], [9.144, 2.634, 8.009], [5.933, 6.333, 3.661], [3.293, 9.794, 9.867], [10.216, 5.764, 7.422], [11.19, 8.638, 8.136], [9.036, 9.075, 5.502], [8.773, 0.116, 6.378], [3.957, 4.165, 4.829], [7.968, 8.004, 2.891], [3.403, 1.023, 4.483], [1.785, 7.404, 10.407], [7.877, 3.281, 10.25], [6.108, 10.019, 9.851], [8.681, 6.397, 5.302], [6.01, 5.481, 6.432], [8.052, 2.603, 2.058], [0.17, 9.599, 10.461], [10.531, 3.226, 10.442], [3.832, 6.02, 11.452], [2.508, 8.932, 0.982], [9.765, 7.842, 11.024], [5.851, 4.128, 11.128], [3.466, 6.974, 2.235], [5.503, 1.925, 3.179], [7.877, 9.442, 0.589], [6.118, 1.459, 11.451], [9.044, 1.09, 3.741], [7.429, 0.96, 9.19], [7.108, 4.167, 4.06], [11.442, 8.782, 2.061], [2.389, 8.116, 7.467], [1.377, 3.41, 0.234], [9.194, 10.231, 2.826], [4.612, 4.248, 2.178], [3.831, 2.833, 10.229], [9.113, 5.297, 11.312], [10.558, 1.981, 1.83], [7.356, 5.687, 9.145], [10.512, 10.96, 0.959], [1.44, 10.949, 2.76], [9.742, 6.433, 2.184], [8.831, 8.07, 8.328], [3.49, 2.063, 1.336], [7.181, 10.683, 4.233], [0.788, 1.448, 6.407], [1.576, 10.871, 8.247], [1.119, 5.95, 1.198], [11.432, 7.873, 5.231], [1.794, 10.373, 5.435]], "W": [[7.393, 5.318, 10.865], [8.444, 2.976, 3.887], [9.303, 2.212, 9.77], [2.426, 6.957, 0.59], [9.879, 8.869, 9.551], [9.386, 0.632, 1.805], [4.967, 5.653, 5.06], [4.649, 10.465, 8.925], [9.023, 10.697, 4.847], [0.771, 0.972, 8.152], [2.525, 2.176, 11.28]]}}, "run_times": ["melt and quench on the learned potential PET-MAD-S 1.6 (with VASP's single points, to correct its pressure), 6 runs (99 to 100 atoms): 9,495 to 13,658 s each on 4 vCPUs (AMD EPYC).", "r²SCAN+rVV10 relaxation in VASP, 6 runs (99 to 100 atoms): 711 to 5,359 s each on 16 vCPUs (AMD EPYC).", "r²SCAN response to a field in VASP, 4 runs (99 to 100 atoms): 3,432 to 4,765 s each on 16 vCPUs (AMD EPYC, Intel Xeon).", "r²SCAN+rVV10 force constants in VASP, 4 runs (99 to 100 atoms): 932 to 1,745 s each on 16 vCPUs (AMD EPYC).", "r²SCAN+rVV10 elastic constants in VASP, 6 runs (99 to 100 atoms): 1,037 to 2,200 s each on 16 vCPUs (AMD EPYC, Intel Xeon).", "HSE06 levels in VASP, 4 runs (99 to 100 atoms): 277 to 699 s each on 16 vCPUs (AMD EPYC).", "r²SCAN optical spectrum in VASP, 4 runs (99 to 100 atoms): 548 to 1,625 s each on 16 vCPUs (AMD EPYC).", "r²SCAN response to a field in VASP (again, by damped steps, as the Born charges had missed their sum rule) (99 atoms): 2,935 s on 16 vCPUs (AMD EPYC)."]}